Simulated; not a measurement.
{"formula": "TiV2O6", "space_group": "Cm", "property": "magnetic ordering temperature, exchange couplings and magnons", "method": {"name": "r²SCAN+U (U = 1.4 eV on Ti and 1 eV on V) fit to collinear orders' energies, with a classical Monte Carlo", "program": "The DFT code and UppASD 6.0.2", "known_error": "On oxides and fluorides with a U it was mostly too low, and came within a quarter of the measured ordering temperature for 7 of 9 in our first test but only 1 of 11 in a second, where it gave 0.1 to 2 times the measured one, and it was far too high for a ferromagnetic iodide."}, "notes": ["These values belong to the calculated collinear order, which may well not be the real one, and another order would have others.", "The couplings are from the energies of collinear orders, with the relaxed crystal held. 26 runs were made, in cells of up to 18 atoms. The k-meshes have 48 to 100 points.", "The model leaves out anisotropy, which can hold a collinear order against a small gain.", "The Curie–Weiss temperature is much rougher than an ordering temperature, and can have the wrong sign where couplings compete.", "A coupling's neighbours are the number of such pairs that an atom of its first site has, on average.", "With the same couplings, quantum spins S would have mean-field and Curie–Weiss temperatures (S + 1)/S times as large as these classical ones.", "With a U the couplings and magnons may still be too strong. Classical spins order too low, which can hide that in the temperature.", "An element's sites are numbered as they come in the structure.", "The remaining notes are on the crystal's structure and ground state.", "r²SCAN+U can choose the wrong magnetic order, or give one to a crystal that really has none.", "A U can give moments to a compound with one d electron that really has none, as it does the metal SrVO₃, and VO₂, whose ions really pair."], "caution": "Some of these results are doubtful; see the notes after them.", "values": {"neel_temperature_K": null, "mean_field_temperature_K": null, "curie_weiss_temperature_K": 13, "model_keeps_the_order": false, "magnon_bandwidth_meV": null, "mean_spins_with_what_they_induce_μB": {"V1": 1.0, "V2": 1.0}, "chief_couplings": [{"pair": "V1–V2", "distance_Å": 2.95, "neighbours": 2, "spins": "half opposed", "J_meV": 3.31}, {"pair": "V1–V2", "distance_Å": 3.08, "neighbours": 1, "spins": "parallel", "J_meV": 2.0}, {"pair": "V1–V2", "distance_Å": 4.68, "neighbours": 2, "spins": "half opposed", "J_meV": 0.19}, {"pair": "V1–V2", "distance_Å": 4.91, "neighbours": 2, "spins": "opposed", "J_meV": 0.13}, {"pair": "V1–V1", "distance_Å": 3.83, "neighbours": 2, "spins": "opposed", "J_meV": 1.68}, {"pair": "V1–V1", "distance_Å": 5.9, "neighbours": 2, "spins": "opposed", "J_meV": -0.09}, {"pair": "V2–V2", "distance_Å": 3.83, "neighbours": 2, "spins": "opposed", "J_meV": -7.9}, {"pair": "V2–V2", "distance_Å": 6.49, "neighbours": 4, "spins": "half opposed", "J_meV": 0.17}]}, "structure": {"cell": {"a": 9.202, "b": 3.829, "c": 5.902, "beta": 108.9}, "sites": [["Ti", "2a", 0, 0, 0], ["V", "2a", 0.077, 0, 0.5767], ["V", "2a", 0.726, 0, 0.3418], ["O", "2a", 0.176, 0, 0.8713], ["O", "2a", 0.1883, 0, 0.3442], ["O", "2a", 0.5487, 0, 0.0601], ["O", "2a", 0.59, 0, 0.5251], ["O", "2a", 0.8877, 0, 0.2372], ["O", "2a", 0.8936, 0, 0.6829]], "relaxed_in": "r²SCAN+U (U = 1.4 eV on Ti and 1 eV on V)", "starting_structure": "a calculated one from the Alexandria database"}, "ground_state": {"method": "r²SCAN+U", "program": "dft", "energy_above_hull_meV_per_atom": 87, "magnetic_order": "antiferromagnetic", "kind_of_order_is_decided_in_this_method": false}, "notes_on_the_results": {"notes": ["They are fitted to E = −Σ J e·e over pairs of unit vectors, so a positive J favours parallel spins. There are 16 couplings, out to 7.0 Å, which take in those of longer bonds. Of the couplings, 8 are too small to tell from none, and taken as none. The fit has no separate term for 3 bonds within that reach. The fit misses the energies by 0.06 meV per spin, where those energies span 12 meV per spin. With only 7 of the couplings it misses by 0.15, so the others may be standing in for something else, and the results are rough. One of the orders lies 0.77 meV per spin below the calculated order.", "All of one atom's couplings add up to: V1 −1.44, V2 +17.5 meV. In such a sum each counts as positive where it favours this order. In the model, parallel spins lie 2.4 meV per spin above this order, with the structure held.", "Cooled in UppASD, the model ends in a spiral or canted state, 1.5 meV per spin below this order. That gain is 27.0% of the cooled state's energy. In that state the V1–V2 pairs at 2.95 Å that are opposed in this order have a mean cosine of +0.17, and the V1–V1 pairs at 3.83 Å that are opposed in this order have a mean cosine of +0.91.", "In a classical Monte Carlo (UppASD) the cooled state orders at 7.7 K, against 62 K in mean field. Since that state isn't the collinear order that was calculated, neither of its temperatures is given as a value. In one direction its order has next to no stiffness, since its layers or chains are hardly coupled or since couplings cancel, and a lone layer or chain of such spins never quite orders. So the Monte Carlo's figure is only an estimate: the temperature at which the order spreads across the finite sample that was simulated, or across one of its layers. Whether and where the real crystal orders would depend on its anisotropy and on quantum fluctuations, which are left out."]}, "run_times": {"this_property": ["r²SCAN+U single point, 9 runs (18 atoms, 48 k-points, spin-polarised): 9 to 17 s each on 16 vCPUs (AMD EPYC), summing to 1.9 min.", "r²SCAN+U single point, 17 runs (spin-polarised): from 18 s (9 atoms, 100 k-points) to 42 s (18 atoms, 54 k-points) on 4 vCPUs (AMD EPYC), summing to 8.9 min.", "UppASD, classical Heisenberg Monte Carlo temperature scan with the model's ground state (4 spins and 24 couplings per cell, supercells of some thousands of spins): 37 s on 16 vCPUs (AMD EPYC).", "Together these used 75 vCPU-minutes."]}}